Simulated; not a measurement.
{"formula": "MgCdSeS", "space_group": "R3m", "property": "band gap under pressure", "method": {"name": "r²SCAN+rVV10, from cells of slightly less and more volume with the shape and atoms relaxed, at 0 K", "program": "dft", "known_error": "In our tests of r²SCAN on nine mostly stiff crystals without moments, the gap's dE/d ln V was on average 1.0 eV from the measured one and its dE/dP 7 meV per GPa, though a soft crystal's error per GPa can be many times that."}, "notes": ["The remaining notes are on the crystal's structure and ground state.", "The gap in r²SCAN+rVV10 is typically 20 to 30% too narrow, by our tests."], "structure": {"cell": {"a": 4.15, "c": 20.441}, "sites": [["Mg", "3a", 0, 0, 0], ["Cd", "3a", 0, 0, 0.4907], ["Se", "3a", 0, 0, 0.8745], ["S", "3a", 0, 0, 0.3667]], "relaxed_in": "r²SCAN+rVV10", "starting_structure": "a calculated one from the Alexandria database"}, "values": {"gap_slope_with_pressure_meV_per_GPa": 41.9, "gap_slope_with_log_volume_eV": -2.35, "least_direct_gap_slope_with_log_volume_eV": -2.35, "hydrostatic_bulk_modulus_GPa": 55.9}, "ground_state": {"method": "r²SCAN+rVV10", "program": "dft", "energy_above_hull_meV_per_atom": 68, "band_gap_eV": 1.86, "magnetic_order": "none"}, "notes_on_the_results": {"notes": ["With 2% less and more volume (steps of 0.02 in ln V), and the shape and atoms relaxed, the pressure changes by +1.17 and −1.07 GPa, which is a bulk modulus of 55.9 GPa. Each 1% of volume changes a by 0.34% and c by 0.32%.", "The r²SCAN+rVV10 gap changes by +47 meV when squeezed and by −47 meV when stretched, so dE/d ln V is −2.35 eV and dE/dP is 41.9 meV per GPa.", "The gap stays direct, so the least direct gap has nearly the same slope."]}, "run_times": {"this_property": ["r²SCAN+rVV10 relaxation in a fixed cell, 5 runs (4 atoms, 392 k-points): from 12 s (1 step) to 26 s (4 steps) on 4 vCPUs (AMD EPYC), summing to 83 s.", "r²SCAN+rVV10 single point with band energies, 3 runs (4 atoms, 108 k-points, bands at 39 k-points): 6 to 7 s each on 4 vCPUs (AMD EPYC), summing to 20 s.", "Together these used 6.9 vCPU-minutes."]}}